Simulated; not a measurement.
{"formula": "Sc8TiGa2", "space_group": "C2/m", "property": "electric field gradients and quadrupole couplings", "method": {"name": "r²SCAN", "program": "dft", "known_error": "In our tests on 74 crystals, none a known magnet or with a U, 83 quadrupole couplings lay typically 10% from the measured ones, but small ones can be far off, and in four salts with nearly degenerate d orbitals Fe's Mössbauer splittings were mostly 1.6 to 3 times too large."}, "notes": ["The gradients are for atoms at rest. Vzz is the tensor's principal value of largest size. A coupling is the size of eQVzz/h, for the isotope's tabulated quadrupole moment Q (Stone, IAEA, INDC(NDS)-0833, 2021). A site's number counts its element's sites in the structure's order.", "The gradients are those of the magnetic state, whose order, uneven filling of the orbitals or slight distortion can give a site a gradient or an asymmetry that the structure's symmetry forbids. Where it makes a site's atoms differ, the largest is given. An NQR line leaves out the hyperfine field of that order, which would split it.", "The remaining notes are on the crystal's structure and ground state.", "r²SCAN can give a metal moments that are too large, or that the real one lacks, and can choose the wrong order."], "caution": "Some of these results are doubtful; see the notes after them.", "structure": {"cell": {"a": 14.83, "b": 4.795, "c": 7.632, "beta": 117.26}, "sites": [["Sc", "4i", 0.1045, 0, 0.4591], ["Sc", "4i", 0.1828, 0, 0.9511], ["Sc", "4i", 0.3531, 0, 0.794], ["Sc", "4i", 0.4446, 0, 0.27], ["Ti", "2a", 0, 0, 0], ["Ga", "4i", 0.2792, 0, 0.3597]], "relaxed_in": "r²SCAN", "starting_structure": "a calculated one from the Alexandria database"}, "values": {"sites": {"Sc1": {"Vzz_1e21_V_per_m2": 0.55, "asymmetry": 0.6, "isotope": "45Sc", "quadrupole_coupling_size_MHz": 2.95, "highest_NQR_line_MHz": 0.607}, "Sc2": {"Vzz_1e21_V_per_m2": 2.35, "asymmetry": 0.17, "isotope": "45Sc", "quadrupole_coupling_size_MHz": 12.5, "highest_NQR_line_MHz": 2.67}, "Sc3": {"Vzz_1e21_V_per_m2": -0.85, "asymmetry": 0.37, "isotope": "45Sc", "quadrupole_coupling_size_MHz": 4.52, "highest_NQR_line_MHz": 0.956}, "Sc4": {"Vzz_1e21_V_per_m2": -1.14, "asymmetry": 0.61, "isotope": "45Sc", "quadrupole_coupling_size_MHz": 6.05, "highest_NQR_line_MHz": 1.24}, "Ti": {"Vzz_1e21_V_per_m2": -1.67, "asymmetry": 0.55, "isotope": "49Ti", "quadrupole_coupling_size_MHz": 9.98, "highest_NQR_line_MHz": 2.07}, "Ga": {"Vzz_1e21_V_per_m2": 0.86, "asymmetry": 0.85, "Vzz_axis": "towards a neighbouring Sc", "isotope": "69Ga", "quadrupole_coupling_size_MHz": 3.54, "highest_NQR_line_MHz": 1.97}}}, "ground_state": {"method": "r²SCAN", "program": "dft", "energy_above_hull_meV_per_atom": 87, "magnetic_order": "antiferromagnetic"}, "notes_on_the_results": {"notes": ["By Löwdin's projections, Ga's p orbital along the axis of Vzz holds 0.97 electrons, and the two across it 0.99 each on average. These counts move charge from anions to cations, so they compare only between sites with like neighbours, and to about 0.03 electron. In our tests an imbalance of under 0.2 electron followed the gradient poorly.", "At Sc1, Sc2, Sc3, Sc4 and Ti, a coarser mesh of k-points may change the gradient by up to a quarter, or by 0.04 × 10²¹ V/m² where it is small.", "Where the asymmetry is near 1, Vzz's sign and axis say little."]}, "run_times": {"this_property": ["r²SCAN single point with electric field gradients, 2 runs (22 atoms, spin-polarised): 3.2 min (192 k-points) and 6.1 min (392 k-points) on 16 vCPUs (AMD EPYC).", "r²SCAN single point (22 atoms, 192 k-points, spin-polarised): 3.9 min on 16 vCPUs (AMD EPYC).", "Together these used 3.5 vCPU-hours."]}}